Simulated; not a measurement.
{"title": "Dissociative adsorption, on bare Ge(100), with buckled dimers (p(2×2)): AlMe₃ monomer dissociates at its bond to Me", "sort": "dissociative adsorption", "process": "Steps of this sort occur in chemical vapour and atomic layer deposition. These molecules and this surface are one of many combinations that were calculated for comparison, and need not be a working process.", "equation": "AlMe₃ → AlMe₂* + Me*", "notation": "A star marks what is bound to the surface. Me is methyl. AlMe₃ arrives as a monomer. Such compounds can form dimers or chains, and the energies leave out what it takes to part those.", "surface": "bare Ge(100), with buckled dimers (p(2×2))", "molecules": ["AlMe₃, trimethylaluminium (TMA)"], "series": [{"series": "on several surfaces: AlMe₃ monomer dissociates at its bond to Me", "what_changes": "the surface", "here": "bare Ge(100), with buckled dimers (p(2×2))"}, {"series": "on bare Ge(100), with buckled dimers (p(2×2)): MMe₃ dissociates at its bond to Me", "what_changes": "the central atom M", "here": "Al (monomer)"}, {"series": "on bare Ge(100), with buckled dimers (p(2×2)): AlL₃ dissociates at its bond to L", "what_changes": "the ligand L", "here": "Me (monomer)"}, {"series": "on bare Ge(100), with buckled dimers (p(2×2)): a precursor of Al dissociates at its bond to Me", "what_changes": "the rest of the precursor", "here": "AlMe₃ monomer"}, {"series": "on bare Ge(100), with buckled dimers (p(2×2)): AlMe₃ monomer loses one Me after another, the first as it arrives from the gas", "what_changes": "the number of ligands already lost", "here": 0}], "method": {"slab": "The slab was cut from the bulk crystal, with 7 atomic layers and an H-capped back. The lowest 2 layers and their H are held. The cell has r²SCAN+rVV10's own lattice constants. The p(2×2) buckling stands in for the real face's closely related c(4×2). For this record DFT relaxed all but the 32 held atoms of the slab's 72 (Ge₅₆H₁₆), in a periodic cell of 11.31 by 11.31 Å at 90° (1.28 nm²) that is 27.5 Å high.", "dft": "Plane-wave PAW DFT in our DFT code, with a cutoff of 510 eV (around which the plane waves fade out), a 2×2 mesh of k-points shifted from Γ by 0.5 and 0.5 of a step, Gaussian smearing of 0.01 eV and a dipole correction. Each gas is one molecule in a box, at the same cutoff. Structures were converged on r²SCAN+rVV10's own forces, to 0.03 eV/Å unless a doubt says otherwise, by our optimiser, in which a learned potential only chooses the next point. Each energy is then a single point with a search for lower electronic states, magnetic ones included. The values in HSE06-D3(BJ), rev-vdW-DF2 and RPBE are such single points on r²SCAN+rVV10's structures, and not those methods' own minima or saddles. RPBE has no dispersion term, so can put a state that dispersion binds, as it does a large adsorbed molecule, far too high.", "search": "Paths were searched with the potential PET-MAD (PET-MAD-S 1.6, learned from r²SCAN without spin), with D3(BJ) added. From 8 choices of reacting atoms it relaxed 213 poses with the bonds half made, tried to climb from 32 of them to saddles, and drove the bonds from 20 other starts, and found 15 paths, repeats included. The choices were of these sorts: with the molecule's Al brought to a Ge atom bonded to three Ge, and its C to a Ge atom bonded to three Ge, across the bond between those; with the molecule's Al brought to a Ge atom bonded to three Ge, and its C to a Ge atom bonded to three Ge. A second learned potential made 151 further searches for saddles and relaxed 200 poses of the adsorbed gas. One of the lowest paths was then tried in DFT. A lower path, or another reaction altogether, may exist. Any barrier between the gas and the path's start wasn't searched for in DFT.", "zero_point_terms": "They are harmonic, from the vibrations of 19 atoms at and around the reacting bonds, with all the others held. Each is for r²SCAN+rVV10's own states, and needn't suit a method whose value is between others."}, "known_errors": ["This sort of step missed our check against measurements. Against 2 measured activation energies of water's and methanol's sticking on Si(001), with zero-point terms added, r²SCAN+rVV10 was off by 0.45 eV on average (123% of their mean size), and too low in each. On the same structures the error was 0.27 eV (74%) in HSE06-D3(BJ), 0.33 eV (92%) in rev-vdW-DF2, 0.15 eV (40%) in RPBE. An apparent activation energy of sticking is only a rough measure of the saddle's energy from the gas. No precursor was checked.", "In 97 random steps of this kind, searched with one potential, a second search with twice the tries found a path more than 0.1 eV lower, or one with no barrier, in 16, where barriers averaged 0.9 eV. Three slower ones hadn't ended, and neither search can find a mechanism that wasn't among its routes.", "On our structures, mostly of non-metals, VASP's single points repeated 133 of r²SCAN+rVV10's barriers to 0.008 eV on average (1% of their mean size), and 159 reaction energies to 0.012 eV (1%). A finer k-mesh moved such values by under 0.01 eV on average (under 1%), and by 0.17 eV at most.", "Energies are electronic ones, extrapolated to no smearing, with no zero-point, thermal or entropy terms and no spin–orbit coupling. They hold for this slab and coverage, and the slab's size wasn't varied for this case."], "reacting_bonds": {"site_and_mechanism": "with the molecule's Al brought to a Ge atom bonded to three Ge, and its C to a Ge atom bonded to three Ge, across the bond between those", "bonds_to_form": ["Al73–Ge50", "C78–Ge53"], "bonds_to_break": ["Al73–C78"], "bonds_free_to_break_or_stay": ["Ge50–Ge53"]}, "outcome": "No barrier was found along this path. DFT followed it downhill to the reacted state. It starts 0.36 eV below the reactants apart, with the gas's nearest atom 3.4 Å from one of the surface's. The gas can also stay whole, as the adsorbed complex, and the barrier from that is unknown.", "values": [{"quantity": "barrier from the path's start to its end", "definition": "No saddle was found, in r²SCAN+rVV10. The other methods didn't test that.", "eV": {"r²SCAN+rVV10": 0.0}}, {"quantity": "adsorption energy", "definition": "The energy of the adsorbed complex less that of the reactants apart. It's negative where the gas binds, before it reacts. Only places near the reacting sites were searched.", "eV": {"r²SCAN+rVV10": -0.61, "HSE06-D3(BJ)": -0.68, "rev-vdW-DF2": -0.52, "RPBE": 0.25}, "agreement": "The slab's 3 methods with dispersion agree on the sign, and span 0.16 eV, or 26% of r²SCAN+rVV10's value. RPBE, without dispersion, has the opposite sign to r²SCAN+rVV10.", "zero_point_term_to_add_eV": {"r²SCAN+rVV10": 0.04}}, {"quantity": "reaction energy", "definition": "The energy of the path's end less that of the reactants apart. It's negative where the step releases energy. The product is the minimum in which this path ends, and may not be the lowest.", "eV": {"r²SCAN+rVV10": -1.83, "HSE06-D3(BJ)": -1.94, "rev-vdW-DF2": -1.46, "RPBE": -0.89}, "agreement": "The slab's 3 methods with dispersion agree on the sign, and span 0.48 eV, or 26% of r²SCAN+rVV10's value. RPBE, without dispersion, has the same sign as r²SCAN+rVV10.", "zero_point_term_to_add_eV": {"r²SCAN+rVV10": 0.09}}, {"quantity": "reaction energy to the lowest product found", "definition": "The same equation's energy, to the lowest product of a separate search over sites and conformers, which a learned potential proposed and DFT relaxed. No path to that product was calculated. This case's series take this value. Its route or site, before it relaxed: with the molecule's Al brought to a Ge atom bonded to three Ge, and its C to a Ge atom bonded to three Ge, across the bond between those. In it Ge49 is bonded to Ge41, Ge42, Ge52 and Al73; Ge52 is bonded to C74, Ge44, Ge45 and Ge49; Al73 is bonded to C82, C78, Ge49 and Ge56; C74 is bonded to H75, H77, H76 and Ge52.", "eV": {"r²SCAN+rVV10": -2.02, "HSE06-D3(BJ)": -2.07, "rev-vdW-DF2": -1.59, "RPBE": -0.87}, "agreement": "The slab's 3 methods with dispersion agree on the sign, and span 0.48 eV, or 24% of r²SCAN+rVV10's value. RPBE, without dispersion, has the same sign as r²SCAN+rVV10."}], "states": {"about": "All of these are r²SCAN+rVV10's, unless a key names another method. An atom's number is its place in the cell, and a bonded neighbour is any atom within about 1.3 times the sum of the covalent radii, which at a saddle can be a mere contact. Energies count from the surface before the step, with any arriving gas far away. Bader's charges are left out where their basins were doubtful, and on a slab with covalent bonds between like atoms, where their signs can mislead. Löwdin's are on another scale, and are too positive by the electrons that their orbitals miss, as their mean shows. A slab's gap and edges are those of the whole thin slab at its k-points, surface states and underside included, so they aren't the material's own. Those points omit Γ, so they can overstate even the slab's gap, and serve only to compare states. Where a molecule has no bound empty level, its LUMO is a state of its box. The dipole is the whole cell's, and is positive where its positive end is on top.", "in_order": [{"state": "the surface before the step", "is": "a minimum", "lengths_Å": {"Ge50–Ge53": 2.53}, "bonded_neighbours_Å": {"Ge50": "Ge47 2.53, Ge42 2.53, Ge53 2.53", "Ge53": "Ge46 2.44, Ge45 2.44, Ge50 2.53"}, "loewdin_charges_e": {"Ge50": -0.09, "Ge53": 0.2, "mean of all atoms": 0.03}, "gap_eV": {"r²SCAN+rVV10": 0.42, "HSE06-D3(BJ)": 0.76}, "band_edges_from_the_vacuum_eV": {"r²SCAN+rVV10": {"highest_filled": -5.0, "lowest_empty": -4.58}, "HSE06-D3(BJ)": {"highest_filled": -5.1, "lowest_empty": -4.34}}, "dipole_e_Å": -0.15}, {"state": "the arriving gas", "is": "a molecule of AlC₃H₉", "lengths_Å": {"Al73–C78": 1.95}, "bonded_neighbours_Å": {"Al73": "C74 1.95, C78 1.95, C82 1.95", "C78": "H79 1.09, H80 1.09, H81 1.10, Al73 1.95"}, "loewdin_charges_e": {"Al73": 1.21, "C78": -0.89, "mean of all atoms": 0.03}, "homo_lumo_gap_eV": {"r²SCAN+rVV10": 5.74, "HSE06-D3(BJ)": 6.39}}, {"state": "the adsorbed complex", "is": "a minimum off the path, the lowest that was found with the gas whole, which may lie at another site", "energy_eV": -0.61, "lengths_Å": {"Al73–C78": 1.99, "Al73–Ge53": 2.7, "H79–Ge48": 3.06}, "bonded_neighbours_Å": {"Ge48": "Ge55 2.43, Ge40 2.49, Ge35 2.50, Ge56 2.52", "Ge53": "Ge50 2.47, Ge45 2.50, Ge46 2.50, Al73 2.70", "Al73": "C82 1.97, C74 1.99, C78 1.99, Ge53 2.70", "C78": "H80 1.09, H79 1.10, H81 1.10, Al73 1.99", "H79": "C78 1.10"}, "loewdin_charges_e": {"Ge48": 0.01, "Ge53": -0.06, "Al73": 0.95, "C78": -0.84, "H79": 0.16, "mean of all atoms": 0.03}, "gap_eV": {"r²SCAN+rVV10": 0.58, "HSE06-D3(BJ)": 0.92}, "dipole_e_Å": -0.47, "other_bonds_since_the_reactants": "Ge53–Al73 formed"}, {"state": "the path's start", "is": "no minimum, but the point from which DFT's free relaxation began, as the potential's search placed it", "energy_eV": -0.36, "lengths_Å": {"Al73–Ge50": 4.02, "C78–Ge53": 3.68, "Al73–C78": 1.96, "Ge50–Ge53": 2.54}}, {"state": "the path's end", "is": "a minimum", "energy_eV": -1.83, "lengths_Å": {"Al73–Ge50": 2.46, "C78–Ge53": 1.97, "Al73–C78": 4.19, "Ge50–Ge53": 2.52}, "bonded_neighbours_Å": {"Ge50": "Al73 2.46, Ge47 2.46, Ge42 2.46, Ge53 2.52", "Ge53": "C78 1.97, Ge45 2.46, Ge46 2.46, Ge50 2.52", "Al73": "C82 1.95, C74 1.95, Ge50 2.46", "C78": "H80 1.09, H79 1.09, H81 1.09, Ge53 1.97"}, "loewdin_charges_e": {"Ge50": -0.16, "Ge53": 0.3, "Al73": 0.97, "C78": -0.68, "mean of all atoms": 0.03}, "gap_eV": {"r²SCAN+rVV10": 0.53, "HSE06-D3(BJ)": 0.88}, "dipole_e_Å": 0.16}]}, "structures": {"about": "Positions in Å of the reacting groups and the atoms that hold them, with the vacuum along +z. The slab is periodic in its plane, so two bonded atoms may be printed a cell apart. The minima and saddles are r²SCAN+rVV10's.", "the path's start": "Ge42 7.24 7.09 14.08; Ge45 9.76 4.20 14.07; Ge46 12.77 7.21 14.07; Ge47 9.88 9.73 14.09; Ge50 8.95 8.01 15.71; Ge53 10.65 6.32 14.87; Al73 10.42 6.52 19.14; C74 8.72 5.98 19.93; H75 8.86 5.84 21.01; H76 8.33 5.04 19.53; H77 7.94 6.74 19.83; C78 11.53 5.17 18.26; H79 10.97 4.44 17.66; H80 11.99 4.59 19.07; H81 12.36 5.56 17.66; C82 11.21 8.27 19.54; H83 11.50 8.81 18.63; H84 10.56 8.92 20.13; H85 12.14 8.13 20.11", "the path's end": "Ge42 7.19 7.03 13.99; Ge45 9.76 4.27 14.05; Ge46 12.70 7.21 14.06; Ge47 9.94 9.79 13.99; Ge50 9.05 7.92 15.33; Ge53 10.83 6.14 15.24; Al73 8.32 8.58 17.58; C74 6.85 7.56 18.36; H75 6.83 7.60 19.45; H76 6.88 6.51 18.06; H77 5.89 7.95 18.01; C78 11.29 5.67 17.10; H79 10.41 5.28 17.62; H80 11.67 6.54 17.63; H81 12.06 4.90 17.10; C82 9.22 10.09 18.43; H83 10.27 10.15 18.14; H84 8.75 11.03 18.11; H85 9.17 10.06 19.52"}, "run_times": ["search for the step's paths with the learned potential PET-MAD and D3(BJ) (85 atoms): 1,745 s on 16 vCPUs (AMD EPYC).", "first guesses at the step's saddles with the learned potential PET-MAD and D3(BJ) (85 atoms): 262 s on 16 vCPUs (AMD EPYC).", "searches for saddles and their ends with a learned potential, and not DFT, 3 runs (85 atoms): 6 to 362 s each on one shared H100.", "turning groups about their bonds, with no energies: 2 s on 4 vCPUs (AMD EPYC).", "relaxations with a learned potential, and not DFT, 2 runs (85 atoms): 46 to 48 s each on one shared H100.", "checks of the proposed structures with the learned potential PET-MAD and D3(BJ), 2 runs (85 atoms): 15 to 96 s each on 8 vCPUs (AMD EPYC).", "r²SCAN+rVV10 relaxation in our DFT code, with the learned potential PET-MAD choosing the steps, 8 runs (72 to 85 atoms): 51 to 263 s each on 16 vCPUs (AMD EPYC, Intel Xeon).", "r²SCAN+rVV10 single point in our DFT code, with a search for lower electronic states, 10 runs (72 to 85 atoms): 140 to 710 s each on 16 vCPUs (AMD EPYC, Intel Xeon).", "r²SCAN+rVV10 relaxation of a molecule in our DFT code, with the learned potential PET-MAD choosing the steps (13 atoms): 20 s on 8 vCPUs (AMD EPYC).", "r²SCAN+rVV10 single point of a molecule in our DFT code, with a search for lower electronic states (13 atoms): 33 s on 8 vCPUs (AMD EPYC).", "r²SCAN+rVV10 search for saddles and their ends in our DFT code, with the learned potential PET-MAD choosing the steps (85 atoms): 401 s on 16 vCPUs (AMD EPYC).", "search for the lowest product with the learned potential PET-MAD and D3(BJ) (85 atoms): 329 s on 16 vCPUs (AMD EPYC).", "rev-vdW-DF2 single point in our DFT code, with a search for lower electronic states, 2 runs (72 to 85 atoms): 82 to 200 s each on 16 vCPUs (AMD EPYC, Intel Xeon 6975P-C).", "RPBE single point in our DFT code, with a search for lower electronic states, 2 runs (72 to 85 atoms): 85 to 134 s each on 16 vCPUs (AMD EPYC).", "HSE06-D3(BJ) single point in our DFT code, with a search for lower electronic states (85 atoms): 32 s on one H100.", "rev-vdW-DF2 single point of a molecule in our DFT code, with a search for lower electronic states (13 atoms): 16 s on 8 vCPUs (AMD EPYC).", "RPBE single point of a molecule in our DFT code, with a search for lower electronic states (13 atoms): 9 s on 8 vCPUs (AMD EPYC).", "HSE06-D3(BJ) single point of a molecule in our DFT code, with a search for lower electronic states (13 atoms): 20 s on 8 vCPUs (AMD EPYC).", "HSE06-D3(BJ) single point in our DFT code, with a search for lower electronic states (72 atoms): 24 s on one H200.", "rev-vdW-DF2 single points on 2 structures in our DFT code, with a search for lower electronic states (85 atoms): 300 s on 16 vCPUs (AMD EPYC).", "RPBE single points on 2 structures in our DFT code, with a search for lower electronic states (85 atoms): 327 s on 16 vCPUs (AMD EPYC).", "HSE06-D3(BJ) single points on 2 structures in our DFT code, with a search for lower electronic states (85 atoms): 44 s on one H100.", "r²SCAN+rVV10 force constants by finite differences in our DFT code, 3 runs (72 to 85 atoms): 338 to 2,681 s each on 16 vCPUs (AMD EPYC, Intel Xeon).", "r²SCAN+rVV10 force constants by finite differences in our DFT code (13 atoms): 259 s on 8 vCPUs (AMD EPYC)."]}